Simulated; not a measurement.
{"series": "Ions by the loss of H from WOₙH, in the gas", "what_changes": "the number of O ligands, n", "about": "These values are gathered from the members' own records, and the series may have further members that aren't given here. A pair of members is compared in the methods that have both. The methods disagree on it if two put it in opposite orders, each by more than any stated margin, and it's otherwise too close to tell if one is within that margin. Signs are counted likewise. A percentage is null where the mean size is within the margin. Agreement between methods doesn't show that they're right.", "quantities": [{"quantity": "the threshold at 0 K of dissociative attachment, with the electron on what is lost, in eV", "methods_and_checks": ["A threshold is the least energy that an electron has to bring for the parts at rest, with no barrier or resonance calculated, and a negative one means that the step gives out energy. Single points in PySCF, in a triple-zeta basis with diffuse functions (quadruple zeta for CCSD(T)), on ωB97X-D3(BJ) structures, with a shared spin–orbit shift and, unless the value is vertical, zero-point energy. A member may never have been made. Each ion has the lowest form that any start reached. Other isomers weren't searched for, and may lie lower. Thresholds of attachment aren't checked against measurements."], "members": [{"member": "e⁻ + WH → W + H⁻", "note": "The quintet of W lies too close to its septet to be sure of its spin.", "ωB97M-V": 2.11, "PBE0-D3(BJ)": 2.17, "r²SCAN-D4": 2.12, "B2GP-PLYP-D3(BJ)": 2.34, "CCSD(T)": 2.08}, {"member": "e⁻ + W(O)H → WO + H⁻", "note": "The methods disagree on the spin of WO: the singlet is lower in r²SCAN-D4, by up to 0.03 eV. The relaxed WO is taken as the triplet in every method.", "ωB97M-V": 1.9, "PBE0-D3(BJ)": 2.28, "r²SCAN-D4": 2.41, "B2GP-PLYP-D3(BJ)": 2.08, "CCSD(T)": 1.85}, {"member": "e⁻ + WO2H → WO2 + H⁻", "note": "In ωB97M-V, WO2 is a mixture of spins (⟨S²⟩ is 0.44, against 0.00 for a pure singlet), and no energy is corrected for that.", "ωB97M-V": 2.56, "PBE0-D3(BJ)": 2.69, "r²SCAN-D4": 2.66, "B2GP-PLYP-D3(BJ)": 2.77, "CCSD(T)": 2.52}], "agreement": {"margin": 0.05, "all methods": {"on_each_member's_sign": {"agree": 3, "disagree": 0}, "on_each_pair's_order": {"agree": 2, "disagree": 1}}, "PBE0-D3(BJ) against ωB97M-V": {"on_each_member's_sign": {"agree": 3, "disagree": 0}, "on_each_pair's_order": {"agree": 2, "disagree": 1}, "mean_difference": 0.19, "mean_absolute_difference_as_percent_of_the_mean_size": 8.7, "mean_absolute_difference_in_changes_between_members_as_percent_of_their_mean_size": 48.5}, "r²SCAN-D4 against ωB97M-V": {"on_each_member's_sign": {"agree": 3, "disagree": 0}, "on_each_pair's_order": {"agree": 2, "disagree": 1}, "mean_difference": 0.207, "mean_absolute_difference_as_percent_of_the_mean_size": 9.4, "mean_absolute_difference_in_changes_between_members_as_percent_of_their_mean_size": 75.8}, "B2GP-PLYP-D3(BJ) against ωB97M-V": {"on_each_member's_sign": {"agree": 3, "disagree": 0}, "on_each_pair's_order": {"agree": 3, "disagree": 0}, "mean_difference": 0.207, "mean_absolute_difference_as_percent_of_the_mean_size": 9.4, "mean_absolute_difference_in_changes_between_members_as_percent_of_their_mean_size": 7.6}, "CCSD(T) against ωB97M-V": {"on_each_member's_sign": {"agree": 3, "disagree": 0}, "on_each_pair's_order": {"agree": 3, "disagree": 0}, "mean_difference": -0.04, "mean_absolute_difference_as_percent_of_the_mean_size": 1.8, "mean_absolute_difference_in_changes_between_members_as_percent_of_their_mean_size": 3.0}}}, {"quantity": "the threshold at 0 K of dissociative ionisation, in eV", "methods_and_checks": ["A threshold is the least energy that an electron has to bring for the parts at rest, with no barrier or resonance calculated, and a negative one means that the step gives out energy. Single points in PySCF, in a triple-zeta basis with diffuse functions (quadruple zeta for CCSD(T)), on ωB97X-D3(BJ) structures, with a shared spin–orbit shift and, unless the value is vertical, zero-point energy. A member may never have been made. Each ion has the lowest form that any start reached. Other isomers weren't searched for, and may lie lower. The check that follows covers only the members that are marked as within it. On 16 measured thresholds of dissociative ionisation (of halomethanes, three hydrides and three carbonyls), ωB97M-V is off by a mean of 0.25 eV (2.1%), which passes the limit of 3% that was set beforehand, as do its trends."], "members": [{"member": "e⁻ + WH → W⁺ + H + 2 e⁻", "note": "The spin–orbit shift, which is only rough for a transition metal's ions, is 0.26 eV for this value.", "ωB97M-V": 10.45, "PBE0-D3(BJ)": 10.57, "r²SCAN-D4": 10.72, "B2GP-PLYP-D3(BJ)": 10.38, "CCSD(T)": 10.44}, {"member": "e⁻ + W(O)H → WO⁺ + H + 2 e⁻", "ωB97M-V": 10.74, "PBE0-D3(BJ)": 10.6, "r²SCAN-D4": 10.68, "B2GP-PLYP-D3(BJ)": 10.47, "CCSD(T)": 10.54}, {"member": "e⁻ + WO2H → WO2⁺ + H + 2 e⁻", "ωB97M-V": 12.15, "PBE0-D3(BJ)": 11.99, "r²SCAN-D4": 12.03, "B2GP-PLYP-D3(BJ)": 11.87, "CCSD(T)": 11.92}], "agreement": {"margin": 0.05, "all methods": {"on_each_member's_sign": {"agree": 3, "disagree": 0}, "on_each_pair's_order": {"agree": 2, "disagree": 0, "too_close_to_tell": 1}}, "PBE0-D3(BJ) against ωB97M-V": {"on_each_member's_sign": {"agree": 3, "disagree": 0}, "on_each_pair's_order": {"agree": 2, "disagree": 0, "too_close_to_tell": 1}, "mean_difference": -0.06, "mean_absolute_difference_as_percent_of_the_mean_size": 1.3, "mean_absolute_difference_in_changes_between_members_as_percent_of_their_mean_size": 16.5}, "r²SCAN-D4 against ωB97M-V": {"on_each_member's_sign": {"agree": 3, "disagree": 0}, "on_each_pair's_order": {"agree": 2, "disagree": 0, "too_close_to_tell": 1}, "mean_difference": 0.03, "mean_absolute_difference_as_percent_of_the_mean_size": 1.3, "mean_absolute_difference_in_changes_between_members_as_percent_of_their_mean_size": 22.9}, "B2GP-PLYP-D3(BJ) against ωB97M-V": {"on_each_member's_sign": {"agree": 3, "disagree": 0}, "on_each_pair's_order": {"agree": 3, "disagree": 0}, "mean_difference": -0.207, "mean_absolute_difference_as_percent_of_the_mean_size": 1.9, "mean_absolute_difference_in_changes_between_members_as_percent_of_their_mean_size": 12.4}, "CCSD(T) against ωB97M-V": {"on_each_member's_sign": {"agree": 3, "disagree": 0}, "on_each_pair's_order": {"agree": 3, "disagree": 0}, "mean_difference": -0.147, "mean_absolute_difference_as_percent_of_the_mean_size": 1.3, "mean_absolute_difference_in_changes_between_members_as_percent_of_their_mean_size": 12.9}}}, {"quantity": "the threshold at 0 K of dissociative attachment, with the electron on what remains, in eV", "methods_and_checks": ["A threshold is the least energy that an electron has to bring for the parts at rest, with no barrier or resonance calculated, and a negative one means that the step gives out energy. Single points in PySCF, in a triple-zeta basis with diffuse functions (quadruple zeta for CCSD(T)), on ωB97X-D3(BJ) structures, with a shared spin–orbit shift and, unless the value is vertical, zero-point energy. A member may never have been made. Each ion has the lowest form that any start reached. Other isomers weren't searched for, and may lie lower. Thresholds of attachment aren't checked against measurements."], "members": [{"member": "e⁻ + WH → W⁻ + H", "ωB97M-V": 1.81, "PBE0-D3(BJ)": 1.99, "r²SCAN-D4": 2.11, "B2GP-PLYP-D3(BJ)": 1.84, "CCSD(T)": 1.71}, {"member": "e⁻ + W(O)H → WO⁻ + H", "ωB97M-V": 1.68, "PBE0-D3(BJ)": 1.81, "r²SCAN-D4": 1.93, "B2GP-PLYP-D3(BJ)": 1.75, "CCSD(T)": 1.64}, {"member": "e⁻ + WO2H → WO2⁻ + H", "note": "In the reference determinant of CCSD(T), WO2⁻ is a mixture of spins (⟨S²⟩ is 1.09, against 0.75 for a pure doublet), which makes CCSD(T) and B2GP-PLYP-D3(BJ) less sure.", "ωB97M-V": 1.14, "PBE0-D3(BJ)": 1.18, "r²SCAN-D4": 1.24, "B2GP-PLYP-D3(BJ)": 1.32, "CCSD(T)": 1.17}], "agreement": {"margin": 0.05, "all methods": {"on_each_member's_sign": {"agree": 3, "disagree": 0}, "on_each_pair's_order": {"agree": 3, "disagree": 0}}, "PBE0-D3(BJ) against ωB97M-V": {"on_each_member's_sign": {"agree": 3, "disagree": 0}, "on_each_pair's_order": {"agree": 3, "disagree": 0}, "mean_difference": 0.117, "mean_absolute_difference_as_percent_of_the_mean_size": 7.6, "mean_absolute_difference_in_changes_between_members_as_percent_of_their_mean_size": 20.9}, "r²SCAN-D4 against ωB97M-V": {"on_each_member's_sign": {"agree": 3, "disagree": 0}, "on_each_pair's_order": {"agree": 3, "disagree": 0}, "mean_difference": 0.217, "mean_absolute_difference_as_percent_of_the_mean_size": 14.0, "mean_absolute_difference_in_changes_between_members_as_percent_of_their_mean_size": 29.9}, "B2GP-PLYP-D3(BJ) against ωB97M-V": {"on_each_member's_sign": {"agree": 3, "disagree": 0}, "on_each_pair's_order": {"agree": 3, "disagree": 0}, "mean_difference": 0.0933, "mean_absolute_difference_as_percent_of_the_mean_size": 6.0, "mean_absolute_difference_in_changes_between_members_as_percent_of_their_mean_size": 22.4}, "CCSD(T) against ωB97M-V": {"on_each_member's_sign": {"agree": 3, "disagree": 0}, "on_each_pair's_order": {"agree": 3, "disagree": 0}, "mean_difference": -0.0367, "mean_absolute_difference_as_percent_of_the_mean_size": 3.7, "mean_absolute_difference_in_changes_between_members_as_percent_of_their_mean_size": 19.4}}}]}